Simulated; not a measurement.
{"formula": "CoNiP", "space_group": "Pnma", "property": "electric field gradients and quadrupole couplings", "method": {"name": "r²SCAN", "program": "our DFT code", "known_error": "In our tests on 74 crystals, 83 quadrupole couplings of various elements lay typically 10% from the measured ones, and within 25% four times in five, though small ones can be far off."}, "notes": ["The gradients are for atoms at rest. Vzz is the tensor's principal value of largest size. A coupling is the size of eQVzz/h, for the isotope's tabulated quadrupole moment Q (Stone, IAEA, INDC(NDS)-0833, 2021).", "The gradient at Ni is less sure than the known error says. In our repeats of gradients over 0.3 × 10²¹ V/m² that passed our other checks, our DFT code's and VASP's sizes differed by over a quarter at 17 of 48 sites of Ni and 12 of 44 of Ir, against 4% of all others.", "The remaining notes are on the crystal's structure and ground state.", "r²SCAN puts the magnetic metals Cr, Fe and Co too low in energy beside many of their compounds, so one that has been made can seem unstable, most of all where that element is among its competing phases."], "caution": "Some of these results are doubtful; see the notes after them.", "structure": {"cell": {"a": 5.632, "b": 3.394, "c": 6.626}, "sites": [["Co", "4c", 0.0292, 0.25, 0.1582], ["Ni", "4c", 0.1356, 0.25, 0.5671], ["P", "4c", 0.2435, 0.25, 0.876]], "relaxed_in": "r²SCAN", "starting_structure": "a calculated one from the Alexandria database"}, "values": {"sites": {"Co": {"Vzz_1e21_V_per_m2": -2.02, "asymmetry": 0.01, "Vzz_axis": "at 84° to its shortest bond (to P)", "isotope": "59Co", "quadrupole_coupling_size_MHz": 20.5, "highest_NQR_line_MHz": 4.39}, "Ni": {"Vzz_1e21_V_per_m2": 1.18, "asymmetry": 0.73, "isotope": "61Ni", "quadrupole_coupling_size_MHz": 4.63, "highest_NQR_line_MHz": 2.51}, "P": {"Vzz_1e21_V_per_m2": -1.05, "asymmetry": 0.57}}}, "ground_state": {"method": "r²SCAN", "program": "our DFT code", "energy_above_hull_meV_per_atom": 70, "magnetic_order": "none"}, "notes_on_the_results": {"notes": ["Among the atoms of Co, Vzz lies along 2 different directions.", "By Löwdin's projections, Co's d orbitals hold 8.06 electrons, and dxy + dx²−y² − (dxz + dyz)/2 − dz² is −0.09, with z along the axis of Vzz. These counts move charge from anions to cations, so they compare only between sites with like neighbours, and to about 0.03 electron. A positive imbalance makes Vzz more positive, but uneven p orbitals, which aren't counted, often outweigh it.", "At Ni and P, a coarser mesh of k-points may change the gradient by up to a quarter, or by 0.04 × 10²¹ V/m² where it is small.", "The remaining notes are on the crystal's structure and ground state.", "The crystal lies 70 meV per atom above another structure of this formula, one built by analogy with a form of FeCoP, in space group Pnma too but with its atoms arranged differently."]}, "run_times": {"this_property": ["Our DFT code, r²SCAN single point with electric field gradients (12 atoms, 1,456 k-points): 45 s on 16 vCPUs (Intel Xeon).", "Our DFT code, r²SCAN single point with electric field gradients (12 atoms, 720 k-points): 79 s on 4 vCPUs (Intel Xeon).", "Our DFT code, r²SCAN single point (12 atoms, 720 k-points): 2.0 min on 4 vCPUs (Intel Xeon).", "Together these used 25 vCPU-minutes."]}}